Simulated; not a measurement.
{"formula": "YbPdTl", "space_group": "P-62m", "property": "plasma frequency and Fermi velocity", "method": {"name": "r²SCAN", "program": "The DFT code and BoltzTraP2 26.3.1", "known_error": "In our tests on 28 metals, its plasma frequencies missed the measured ones by 13% in the median and were mostly too high, most of all in the magnets Fe and FeSn, at 1.7 and 2.6 times the measured."}, "notes": ["BoltzTraP2 interpolated the bands from 3876 irreducible k-points. The sums over the Fermi surface are at 300 K, without spin–orbit coupling. The plasma frequency is Drude's, unscreened. All electrons are taken to have one mean free path λ, which isn't calculated. Correlations that make electrons heavier are left out.", "The remaining notes are on the crystal's structure and ground state.", "r²SCAN binds trivalent Yb too weakly, by about 0.6 eV for each Yb atom beyond its usual error, and divalent YbCl₂ by 0.4, in our tests against measurement. It also puts Yb's filled 4f levels too high, which narrows the gap of a compound of divalent Yb or closes it."], "caution": "The crystal's structure or ground state is in some doubt; see the notes after the results.", "structure": {"cell": {"a": 7.75, "c": 3.866}, "sites": [["Yb", "3f", 0.4004, 0, 0], ["Pd", "1a", 0, 0, 0], ["Pd", "2d", "1/3", "2/3", 0.5], ["Tl", "3g", 0.7325, 0, 0.5]], "relaxed_in": "r²SCAN", "starting_structure": "a measured one from the Crystallography Open Database"}, "values": {"plasma_frequency_eV": 3.22, "rms_fermi_velocity_1e5_m_per_s": 3.23, "resistivity_times_mean_free_path_1e-16_ohm_m2": 17.7, "lowest_plasma_frequency_eV": 3.19, "highest_plasma_frequency_eV": 3.24, "resistivity_times_mean_free_path_along_best_axis_1e-16_ohm_m2": 16.7, "resistivity_times_mean_free_path_along_worst_axis_1e-16_ohm_m2": 20.3}, "ground_state": {"method": "r²SCAN", "program": "dft", "energy_above_hull_meV_per_atom": 0, "magnetic_order": "none"}, "notes_on_the_results": {"notes": ["The plasma frequency is 3.24 eV in the ab plane and 3.19 along c, with a root mean square of 3.22. On their own k-mesh, these sums have 0.85 states per eV and atom at the Fermi level.", "The resistivity times λ is 16.7 × 10⁻¹⁶ Ω m² in the ab plane and 20.3 along c, with a harmonic mean of 17.7.", "The remaining notes are on the crystal's structure and ground state.", "Learned potentials relaxed some other structures of this formula and put them higher, and DFT didn't calculate them, so one may still be lower.", "Spin–orbit coupling takes the ground state's density of states at the Fermi level from 0.82 to 1.55 per eV per atom. So large a change may come from a sharp peak, and is then unreliable."]}, "run_times": {"this_property": ["r²SCAN single point with band energies (9 atoms, 250 k-points, bands at 49 k-points): 48 s on 4 vCPUs (AMD EPYC).", "r²SCAN single point with band energies, 15 runs (9 atoms, 250 k-points): from 25 s (bands at 108 k-points) to 3.8 min (bands at 775 k-points) on 16 vCPUs, summing to 21 min.", "BoltzTraP2, band interpolation and Boltzmann transport, 5 runs (9 atoms, 26 bands): from 13 s (108 irreducible k-points) to 34 s (1,464 irreducible k-points) on 4 vCPUs (AMD EPYC), summing to 96 s.", "BoltzTraP2, band interpolation and Boltzmann transport (9 atoms, 26 bands, 3,876 irreducible k-points): 2.6 min on 32 vCPUs (AMD EPYC).", "Together these used 7.1 vCPU-hours."]}}